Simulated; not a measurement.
{"formula": "Mg4CdS5", "space_group": "I-4m2", "property": "point defect", "of": {"defect": "Mg on Cd's site"}, "method": {"name": "HSE06 supercell at one k-point, with the atoms held where r²SCAN left them after a search in PBEsol, and corrected for its size", "program": "VASP 6.6.1, with our DFT code for the band gap and the permittivities, and pydefect 0.10.1 for the correction", "known_error": "This sort of defect wasn't checked systematically, but donors' levels deeper than 0.1 eV were 0.3 eV from measured ones on average, and anion vacancies' 0.5 eV; it binds localised holes less deeply than our study in r²SCAN, by up to 2 eV in the widest gaps."}, "notes": ["Charges from +2 to −2 were calculated, in a supercell of 90 atoms whose images lie 12.1 Å apart. There, at one mean-value k-point, away from Γ, VASP relaxed 14 defect structures with PBEsol, and then, with r²SCAN, the best at each charge that the defect held. A relaxation stops, often at its first step in the second functional, once it is predicted to gain under 4 meV more in the first or 8 meV in the second, and that gain is counted. One that runs out of steps may have up to 50 meV left. The size correction (after Kumagai and Oba) uses a static permittivity of 6.7 to 6.8 by axis.", "An electron that might trap itself beside it wasn't sought. This Mg has no valence electron left to give once the defect's charge is 0, so at +2 the further holes are on the host's atoms. Only the nearest neighbours are listed, so longer bonds may be left out.", "The remaining notes are on the crystal's structure and ground state.", "The gap in r²SCAN is typically 20 to 30% too narrow, by our tests."], "caution": "Some of these results are doubtful; see the notes after them.", "values": {"host_band_gap_eV": 3.74, "stable_charges": [2, 0], "transition_levels": [{"charges": "+2/0", "above_valence_band_eV": 0.0, "below_conduction_band_eV": 3.74}]}, "structure": {"cell": {"a": 4.037, "c": 28.479}, "sites": [["Mg", "4e", 0, 0, 0.2009], ["Mg", "4e", 0, 0, 0.3974], ["Cd", "2a", 0, 0, 0], ["S", "2c", 0, 0.5, 0.25], ["S", "4f", 0, 0.5, 0.054], ["S", "4f", 0, 0.5, 0.6518]], "relaxed_in": "r²SCAN", "starting_structure": "a calculated one, made by putting other elements into a structure from the Materials Project or the Crystallography Open Database and relaxing it with the learned potential PET-OMat"}, "ground_state": {"method": "r²SCAN", "program": "our DFT code", "energy_above_hull_meV_per_atom": 27, "magnetic_order": "none"}, "notes_on_the_results": {"notes": ["VASP then ran HSE06 on three of the defect's structures and on the perfect cell, with the atoms held. Those are the states that were stable in r²SCAN or might become so, and the hybrid hasn't tested any other charge. The valence-band top is the perfect cell's highest level, moved by r²SCAN's step from its k-point to the true top, and the gap of 3.7 eV is HSE06's by our DFT code.", "As the Fermi level rises through the gap, the defect's charge goes from +2 to 0. (+2/0) lies 0.00 eV above the valence-band top and 3.74 eV below the conduction-band bottom. It takes more than one electron at once (negative U), and there the charge +1 lies 0.43 eV higher. No negative state was found to be stable in the gap.", "Counting from the valence-band top, the study from r²SCAN's energies, in the same gap, has (+1/0) at 0.04 eV. That study's energy at a charge of +1 isn't plain r²SCAN's, whose self-interaction tends to spread a carrier. The trapped hole's energy is taken from its orbital, as calculated in the same structure without that carrier.", "At a charge of 0, it has 4 S at 2.47 Å, where Cd had 4 S at 2.54 Å. At a charge of +2, it has 4 S at 2.34 to 2.49 Å, where Cd had 4 S at 2.54 Å, and lies 0.4 Å off the site, and 2 S atoms have moved 1.0 Å off their sites, and two S have formed a bond of 2.14 Å.", "That near the valence-band top, and at so high a charge, (+2/0) may not lie in the gap at all, given the error of the correction for the cell's size.", "HSE06 often makes so wide a gap too narrow, by a few tenths of an eV or, in the widest, by over 2 eV, so levels may lie further from one edge or both than is given, and one just inside the true gap may be missed.", "The remaining notes are on the crystal's structure and ground state.", "Another structure of this formula, one from Alexandria in space group P3m1, lies 6 meV per atom below the crystal."]}, "run_times": {"this_property": ["Our DFT code, r²SCAN single point (10 atoms, 49 k-points): 7 s on 4 vCPUs (AMD EPYC).", "Our DFT code, HSE06 single point (10 atoms, 25 k-points): 17 s on 16 vCPUs (AMD EPYC).", "Our DFT code, r²SCAN single point with band energies (10 atoms, 81 k-points, bands at 4 k-points): 8 s on 4 vCPUs (AMD EPYC).", "Our DFT code, r²SCAN DFPT Γ-point phonons, permittivity and Born charges with their ground state (10 atoms, 49 k-points, further k-points of its own for the field's response): 24 s on 16 vCPUs (AMD EPYC).", "pydefect, finite-size charge corrections, 18 runs: 2 to 5 s each on 4 vCPUs, summing to 59 s.", "Its runs, timed or not, include those on the perfect crystal, and the semilocal search for the defect's structures."]}}